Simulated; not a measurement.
{"formula": "CaSb2Te4", "space_group": "R-3m", "property": "effective masses", "method": {"name": "r²SCAN+rVV10 without spin–orbit coupling or phonons, as the bare bands' conductivity masses, averaged over each edge's carriers at 300 K", "program": "The DFT code and BoltzTraP2 26.3.1"}, "notes": ["A carrier's mass is the harmonic mean over directions.", "The distance to the next band is the least at one k-point, among the states within 0.1 eV of the edge.", "Spin–orbit coupling on its heavy atoms can change the masses markedly.", "The remaining notes are on the crystal's structure and ground state.", "The ground state's two gaps alone don't show whether spin–orbit coupling has inverted the bands.", "Without spin–orbit coupling, a narrow gap in r²SCAN+rVV10 of a compound of Sb, Te, Hg or Tl can be too wide as well as too narrow.", "With spin–orbit coupling a gap in r²SCAN+rVV10 is usually too narrow, unless the bands are inverted, so it needn't be nearer the real one than the gap without."], "caution": "Some of these results are doubtful; see the notes after them.", "structure": {"cell": {"a": 4.341, "c": 42.361}, "sites": [["Ca", "3a", 0, 0, 0], ["Sb", "6c", 0, 0, 0.4254], ["Te", "6c", 0, 0, 0.1309], ["Te", "6c", 0, 0, 0.2885]], "relaxed_in": "r²SCAN+rVV10", "starting_structure": "a calculated one, made by putting other elements into a structure from the Materials Project or the Crystallography Open Database and relaxing it with the learned potential PET-OMat"}, "values": {"electron_mass_mₑ": 0.23, "electron_masses_by_direction_mₑ": {"in the ab plane": 0.17, "along c": 0.69}, "electron_density_of_states_mass_mₑ": 0.25, "effective_density_of_conduction_states_at_300_K_per_cm3": 3e+18, "conduction_bottom_at": "Γ", "distance_to_the_next_conduction_band_eV": 0.2, "hole_mass_mₑ": 0.42, "hole_masses_by_direction_mₑ": {"in the ab plane": 0.35, "along c": 0.75}, "hole_density_of_states_mass_mₑ": 0.38, "effective_density_of_valence_states_at_300_K_per_cm3": 6e+18, "valence_top_at": "Γ", "distance_to_the_next_valence_band_eV": 0.7}, "ground_state": {"method": "r²SCAN+rVV10", "program": "dft", "energy_above_hull_meV_per_atom": 39, "magnetic_order": "none"}, "notes_on_the_results": {"on_the_method": {"known_error": "Spin–orbit coupling takes much of this crystal's gap, so these masses can be far off, which our tests don't cover."}}, "run_times": {"this_property": ["r²SCAN+rVV10 single point with band energies (7 atoms, 98 k-points, bands at 30 k-points): 15 s on 4 vCPUs (AMD EPYC).", "r²SCAN+rVV10 single point with band energies, 5 runs (7 atoms, 98 k-points): from 8 s (bands at 109 k-points) to 13 s (bands at 320 k-points) on 16 vCPUs (AMD EPYC), summing to 51 s.", "BoltzTraP2, band interpolation and Boltzmann transport (7 atoms, 5 bands, 623 irreducible k-points): 16 s on 4 vCPUs (Intel Xeon).", "Together these used 16 vCPU-minutes."]}}